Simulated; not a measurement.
{"formula": "Ta2VSe2S4", "space_group": "Cm", "property": "Bader charges", "method": {"name": "r²SCAN+rVV10, with Bader's analysis of the density", "program": "our DFT code", "known_error": "In our tests on over 100 crystals, our DFT code's and VASP's mean charges of an element differed by 0.01 e in the median, and by about 0.3 e at most, in perchlorates, where our DFT code's match a calculation with all the electrons."}, "notes": ["A Bader charge is not an oxidation state: in a salt it's usually smaller, and in an alloy it also counts how the atoms share the space.", "Our own script averages the atoms' charges, and gives any maximum of the density on a bond between two like atoms of a non-metal or metalloid to those atoms.", "The values leave out spin–orbit coupling.", "The remaining notes are on the crystal's structure and ground state.", "Without a U, the gap in r²SCAN+rVV10 of a compound with moments on an open d shell can be several times too narrow.", "r²SCAN+rVV10 can choose the wrong magnetic order, or give one to a crystal that really has none."], "caution": "The crystal's structure or ground state is in some doubt; see the notes after the results.", "values": {"mean_charges_e": {"Ta": 1.88, "V": 1.38, "Se": -0.73, "S": -0.92}, "mean_basin_volumes_Å3": {"Ta": 12.7, "V": 9.9, "Se": 25.9, "S": 23.7}}, "structure": {"cell": {"a": 5.779, "b": 10.02, "c": 6.564, "beta": 107.03}, "sites": [["Ta", "4b", 0, 0.1649, 0], ["V", "2a", 0.4948, 0, 0.0025], ["Se", "4b", 0.2522, 0.3353, 0.2703], ["S", "2a", 0.0881, 0, 0.7565], ["S", "2a", 0.2492, 0, 0.2441], ["S", "4b", 0.0836, 0.3358, 0.7646]], "relaxed_in": "r²SCAN+rVV10", "starting_structure": "a calculated one, made by putting other elements into a structure from the Materials Project or the Crystallography Open Database and relaxing it with the learned potential PET-OMat"}, "ground_state": {"method": "r²SCAN+rVV10", "program": "our DFT code", "energy_above_hull_meV_per_atom": 30, "magnetic_order": "antiferromagnetic"}, "notes_on_the_results": {"notes": ["The remaining notes are on the crystal's structure and ground state.", "The crystal's relaxation moved far from the starting structure.", "A non-collinear magnetic order, of which none was calculated, is likely to be lower."]}, "run_times": {"this_property": ["Our DFT code, r²SCAN+rVV10 single point with Bader charges (36 atoms, 72 k-points, spin-polarised): 2.1 min on 16 vCPUs (AMD EPYC)."]}}